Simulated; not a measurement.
{"formula": "Sc3Ge2S", "space_group": "Immm", "property": "Bader charges", "method": {"name": "r²SCAN, with Bader's analysis of the density", "program": "our DFT code", "known_error": "In our tests on over 100 crystals, our DFT code's and VASP's mean charges of an element differed by 0.01 e in the median, and by about 0.3 e at most, in perchlorates, where our DFT code's match a calculation with all the electrons."}, "notes": ["A Bader charge is not an oxidation state: in a salt it's usually smaller, and in an alloy it also counts how the atoms share the space.", "Our own script averages the atoms' charges, and gives any maximum of the density on a bond between two like atoms of a non-metal or metalloid to those atoms.", "Electrons between the atoms, as in an electride, count as an atom's unless the density has a maximum there."], "structure": {"cell": {"a": 3.659, "b": 5.446, "c": 11.955}, "sites": [["Sc", "2a", 0, 0, 0], ["Sc", "4i", 0, 0, 0.3397], ["Ge", "4j", 0.5, 0, 0.1677], ["S", "2d", 0.5, 0, 0.5]], "relaxed_in": "r²SCAN", "starting_structure": "a calculated one from the Alexandria database"}, "values": {"mean_charges_e": {"Sc": 1.6, "Ge": -1.65, "S": -1.49}, "mean_basin_volumes_Å3": {"Sc": 11.4, "Ge": 29.7, "S": 25.7}}, "ground_state": {"method": "r²SCAN", "program": "our DFT code", "energy_above_hull_meV_per_atom": 81, "magnetic_order": "none"}, "run_times": {"this_property": ["Our DFT code, r²SCAN single point with Bader charges (6 atoms, 960 k-points): 23 s on 4 vCPUs (AMD EPYC)."]}}